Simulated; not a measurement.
{"formula": "Ti10Sn6Si", "space_group": "P-31m", "property": "relaxed structure and formation energy", "method": {"name": "r²SCAN", "program": "dft", "known_error": "On alloys and other crystals with few anions or none in our tests, it missed measured formation enthalpies by 0.05 eV per atom and volumes by 1.5% on average. Its competing phases and elements may have used any of our builds. Put on one zero, their energies agreed within 0.13 meV per atom in nine of ten, but about one magnetic run in fifty ended in another state."}, "notes": ["A learned potential took the relaxation's first steps, and DFT finished it. No distortion of lower symmetry was looked for, except any that an order of spins or orbitals brings, so the crystal may be unstable against one.", "The values with spin–orbit coupling rest on a further run, with no atom moved and the spins started along c. All the others leave it out.", "The hull is built from a list of measured and predicted phases of these elements, in the same method. Most of those were relaxed by a learned potential and then loosely by DFT, which in a few left the potential's cell as it was.", "In our tests the cohesive energies of 22 transition metals missed by 0.4 eV per atom on average, and a compound carries its elements' errors in proportion.", "The states at the Fermi level are averaged over about 0.1 eV.", "A label such as Ti1 counts that element's sites, in the structure's order.", "Our list of phases has no other structure of this formula, so none was compared.", "r²SCAN puts grey tin, the reference for Sn, about 0.1 eV per atom too far below white tin, the metal (against the real difference in Mehl et al., arXiv:2010.07168). So a metal's formation energy can be about 0.1 eV too high for each Sn atom, as our fit to measured intermetallics also finds, with a wide scatter. That changes its energy above the hull only where elemental Sn is a competing phase."], "caution": "Some of these results are doubtful; see the notes after them.", "structure": {"cell": {"a": 8.108, "c": 5.52}, "sites": [["Ti", "2c", "1/3", "2/3", 0], ["Ti", "2d", "1/3", "2/3", 0.5], ["Ti", "6k", 0.2542, 0, 0.2577], ["Sn", "6k", 0.391, 0, 0.7518], ["Si", "1a", 0, 0, 0]], "relaxed_in": "r²SCAN", "before_relaxation": {"source": "a guess, made by putting other elements into another crystal's structure, and relaxing or resizing it with learned potentials", "space_group": "P-31m", "cell": {"a": 8.12, "c": 5.513}, "sites": [["Ti", "2c", "1/3", "2/3", 0], ["Ti", "2d", "1/3", "2/3", 0.5], ["Ti", "6k", 0.253, 0, 0.2601], ["Sn", "6k", 0.3909, 0, 0.7531], ["Si", "1a", 0, 0, 0]]}}, "values": {"formation_energy_eV_per_atom": -0.476, "energy_above_hull_meV_per_atom": 0, "cohesive_energy_eV_per_atom": 4.66, "band_gap_eV": 0.0, "states_at_fermi_level_per_eV_per_atom": 0.67, "unenhanced_sommerfeld_coefficient_mJ_per_K2_per_mol_of_atoms": 1.58, "density_g_per_cm3": 6.44, "volume_Å3_per_atom": 18.49, "magnetic_order": "antiferromagnetic", "kind_of_order_is_decided_in_this_method": true, "net_moment_μB_per_formula_unit": 0.0, "formation_energy_with_spin_orbit_eV_per_atom": -0.477, "band_gap_with_spin_orbit_eV": 0.0, "states_at_fermi_level_with_spin_orbit_per_eV_per_atom": 0.67, "dimensions_of_bonding": 3, "is_polar": false, "nearest_neighbours_Å": {"Ti–Si": 2.5, "Ti–Ti": 2.76, "Ti–Sn": 2.79}, "neighbours": {"Ti1": "8 Ti (2 at 2.76 and 6 at 3.39 Å) and 6 Sn at 2.85 Å", "Ti2": "8 Ti (2 at 2.76 and 6 at 3.35 Å) and 6 Sn at 2.86 Å", "Ti3": "1 Si at 2.50 Å, 5 Sn at 2.79 to 3.01 Å and 6 Ti (2 at 3.35, 2 at 3.38 and 2 at 3.39 Å)", "Sn": "9 Ti at 2.79 to 3.01 Å and 2 Sn at 3.26 and 3.29 Å", "Si": "6 Ti at 2.50 Å [octahedron]"}, "shortest_distances_of_other_pairs_Å": {"Sn–Si": 3.45}, "lowest_mixture_of_other_formulas": [{"formula": "Ti5Sn2Si", "space_group": "I4/mcm", "share_of_atoms": 0.471, "formation_energy_eV_per_atom": -0.557, "structure_is_from": "our own calculations"}, {"formula": "Ti6Sn5", "space_group": "P6_3/mmc", "share_of_atoms": 0.462, "formation_energy_eV_per_atom": -0.397, "structure_is_from": "the Materials Project"}, {"formula": "Ti5Sn3", "space_group": "P6_3/mcm", "share_of_atoms": 0.067, "formation_energy_eV_per_atom": -0.388, "structure_is_from": "the Materials Project"}], "energy_above_that_mixture_meV_per_atom": -4}, "notes_on_the_results": {"notes": ["The formation energy is relative to ω-Ti (lower in r²SCAN than its usual form), grey Sn and diamond Si.", "The relaxed crystal is itself among the listed phases, one built by analogy with a form of Ti₁₀CuSn₆.", "Only some starts reach its moments, and DFT often gives such a metal moments that the real one lacks, so this one's may not be real."]}, "run_times": {"relaxation_and_ground_state": ["The learned potential PET-MAD, first guess at the structure, which DFT may not use (17 atoms): 12 s on 4 vCPUs (AMD EPYC).", "r²SCAN single point, 5 runs (17 atoms): from 15 s (175 k-points, light settings) to 37 s (36 k-points, spin-polarised) on 4 vCPUs (AMD EPYC), summing to 2.0 min.", "r²SCAN single point, 14 runs: from 11 s (17 atoms, 324 k-points) to 1.8 min (34 atoms, 180 k-points, spin-polarised) on 16 vCPUs (AMD EPYC), summing to 9.0 min.", "r²SCAN relaxation, 4 runs (4 steps): from 12 s (17 atoms, 175 k-points) to 3.1 min (34 atoms, 180 k-points, spin-polarised) on 16 vCPUs (AMD EPYC), summing to 5.3 min.", "r²SCAN single point with band energies (34 atoms, 180 k-points, bands at 50 k-points, spin-polarised): 96 s on 16 vCPUs (AMD EPYC).", "r²SCAN single point with density of states (34 atoms, 48 k-points, 384-point k-mesh for the density of states, spin-polarised): 55 s on 16 vCPUs (AMD EPYC).", "r²SCAN+SOC single point with density of states (34 atoms, 48 k-points, 384-point k-mesh for the density of states): 3.7 min on 16 vCPUs (AMD EPYC).", "Together these used 5.6 vCPU-hours."]}}